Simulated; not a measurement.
{"fragment": "CH3CH(CH2)O", "formula": "C3H6O", "face": "Ti₅Si₃(0001)", "about": "Part of a network of reactions for the thermal atomic layer deposition of Ti5Si3 on itself. The slab was cut from the crystal at rev-vdW-DF2's lattice (a = 7.444, c = 5.105 Å), and is 7.7 Å thick, with its lowest 53% of atoms held and Si and Ti outermost. In rev-vdW-DF2 it had the lowest surface energy of 13 endings of 3 low-index faces that aren't polar, each in its smallest cell, at chemical potentials midway between those of the film's equilibria with its two neighbouring solids. It's a magnet in rev-vdW-DF2, with up to 0.3 μB on an atom, and the learned potentials that proposed its structures take no spin. In rev-vdW-DF2's tests of this slab with Cl, CO and an adatom, a finer k-mesh than the energies' moved an energy of adsorption by up to 0.005 eV (0.2%), and more held layers by 0.08 eV (3.8%), where the percentages are of those energies' mean size. The moments lie in the slab's held underside, and the calculated crystal has none. They vary by a few μB a cell with the method and the k-mesh, at little cost in energy. r²SCAN+rVV10 would make the clean slab a stronger magnet, and 10 meV an atom lower than without spin, but that state isn't used.", "method": "Plane-wave PAW DFT. rev-vdW-DF2 made the structures and vibrations, from starts that learned potentials proposed, and r²SCAN+rVV10, optB88-vdW and RPBE are single points on those structures. optB88-vdW is close kin to rev-vdW-DF2, so their agreement shows little, and RPBE has no dispersion, so it binds large fragments too weakly. A star marks what is adsorbed. Each fragment is alone in its cell on a clean face, where a film that grows is crowded and rough. Energies are electronic, with no zero-point energy unless they say so. The slab is Ti54Si36, with its lowest 48 atoms held, in a cell of 1.44 nm² by 25 Å, with a dipole correction. Its k-mesh is 2×2 shifted for structures and 3×3 shifted for energies, which are extrapolated from a Gaussian smearing of 0.2 eV. Each energy had a search for lower electronic states. rev-vdW-DF2's also tested for a magnet, and the other methods have spin only where it found one. Free molecules and solids were relaxed in rev-vdW-DF2 too, in cells and meshes of their own, and each method has one cutoff for them and the slab. Atoms count as bonded within 1.22 times the sum of their covalent radii plus 0.1 Å, and hollows of different stacking aren't told apart. Wavenumbers are with the slab held still, so by the reduced mass the stretch of a bond to one of its atoms is too low, by up to about half where that atom is much the lighter.", "search": "The learned potential PET-MAD relaxed 112 starts, which were made by docking it at random sites. It then tried 64 changes to the lowest. Another learned potential relaxed 144 more starts. DFT relaxed 4 of the proposed structures.", "known_errors": ["Against 9 binding energies of H, O and small molecules on Ru, Rh and Ir, derived from measurements, the mean absolute error was 0.33 eV (29% of the mean size) in rev-vdW-DF2, 0.49 (43%) in r²SCAN+rVV10, 0.33 (29%) in optB88-vdW and 0.29 (25%) in RPBE. In rev-vdW-DF2, all of them were too strong. RPBE's error is mostly that of NH₃ and two alkanes, which it binds too weakly or not at all. In rev-vdW-DF2, 7 differences between them of over 0.2 eV (0.61 on average) were 25% off, and 100% had the right sign. So rev-vdW-DF2 missed our pass mark (0.2 eV and 25%, with differences under 50% off and 85% right in sign). Trends between faces are barely tested. No measured case had a halogen, a precursor or a large ligand, or was on Mo or a compound.", "A random 75 early fragments were searched again, about three times as hard and from another seed. In rev-vdW-DF2 that found a state over 0.1 eV lower (3% of a mean formation energy) in 6 of them, by at most 0.8 eV. The larger ones among them had had about 50 to 65 starts on PET-MAD, where later ones have 112."], "first_starts_that_became_something_else_on_PET-MAD": {"CH3C(CH2)O* + H*": 3, "CH3CHO* + CH2*": 2}, "formation_energy_eV": {"reaction": "3 CH4(g) + H2O(g) → CH3CH(CH2)O* + 4 H2(g)", "rev-vdW-DF2": -0.01, "r²SCAN+rVV10": 0.18, "optB88-vdW": -0.05, "RPBE": 1.74, "range": "1.79 eV, 362% of their mean size (0.23 eV without RPBE)", "signs": "differ"}, "in_rev-vdW-DF2": {"bonded": "C to 1 Si and 1 Ti; C to 1 Ti; O to 3 Ti", "bonds_to_the_slab_Å": {"C1–Si(s)": [2.02], "C1–Ti(s)": [2.58], "C4–Ti(s)": [2.58], "O10–Ti(s)": [2.07, 2.08, 2.12]}, "own_bonds_Å": {"C1–C4": 1.52, "C4–C6": 1.52, "C4–O10": 1.45}, "bader_charge_e": -1.3, "bader_charges_e": {"C1": -0.59, "C4": 0.43, "C6": 0.03, "O10": -1.22}, "work_function_eV": {"clean": 4.54, "with_it": 3.93}, "d_band_centre_of_the_bonded_atoms_when_clean_eV": 0.95, "moment_of_the_cell_μB": {"clean": 2.07, "with_it": 2.82}, "largest_move_of_a_slab_atom_Å": 0.2, "wavenumbers_cm-1": "70 140 152 233 248 290 310 465 505 550 673 840 893 947 1004 1074 1115 1136 1242 1356 1384 1404 1431 1440 2601 2768 2946 2982 3019 3027", "poses_and_their_eV_above_it_on_the_structures_mesh": [["C to 1 Si and 1 Ti; C to 1 Ti; O to 3 Ti", 0.0], ["C to 1 Si and 1 Ti; O to 3 Ti", 0.04]], "structure_Å": "C1 0.00 0.00 1.81; H2 -1.09 -0.20 1.99; H3 0.26 0.78 2.55; C4 0.78 -1.29 2.00; H5 1.90 -1.09 1.95; C6 0.54 -2.07 3.28; H7 0.85 -1.48 4.15; H8 -0.53 -2.31 3.38; H9 1.11 -3.01 3.28; O10 0.41 -2.08 0.85; Ti(s) -1.17 -1.19 -0.17; Si(s) 0.39 0.91 0.04; Ti(s) 2.01 -1.25 -0.26; Ti(s) 0.45 -3.87 -0.19"}, "doubts": ["Some of these results are doubtful; see the notes after them."], "notes_on_the_results": {"doubts": ["It has no spin in r²SCAN+rVV10, which would make the slab a stronger magnet. Its energy includes rev-vdW-DF2's change with spin less the clean slab's, of -0.02 eV.", "It had the program's warning on its electronic state: unconfirmed state.", "In DFT 1 of its 4 starts didn't stay whole, and the lowest of those became CH3CHCH2* + O*, so this minimum may be a high and short-lived one, whose energy is no guide to how strongly the face binds it."]}, "run_times": ["a search for a fragment's poses with the learned potential PET-MAD (100 atoms): 930 s on 16 vCPUs (Intel Xeon).", "relaxations with a learned potential, and not DFT (100 atoms): 37 s on one shared H100.", "rev-vdW-DF2 relaxation of a slab, 5 runs (90 to 100 atoms): 360 to 1,595 s each on 16 vCPUs (AMD EPYC, Intel Xeon).", "rev-vdW-DF2 single point on a slab, with a search for lower electronic states, 6 runs (90 to 100 atoms): 38 to 9,352 s each on 16 vCPUs (AMD EPYC, Intel Xeon).", "r²SCAN+rVV10 single point on a slab, with a search for lower electronic states, 2 runs (90 to 100 atoms): 289 to 334 s each on 16 vCPUs (Intel Xeon).", "optB88-vdW single point on a slab, with a search for lower electronic states, 2 runs (90 to 100 atoms): 889 to 1,455 s each on 16 vCPUs (AMD EPYC).", "RPBE single point on a slab, with a search for lower electronic states, 2 runs (90 to 100 atoms): 1,175 to 1,408 s each on 16 vCPUs (AMD EPYC).", "rev-vdW-DF2 force constants of an adsorbate by finite differences in the DFT code, 2 runs (100 atoms): 1,159 to 2,209 s each on 16 vCPUs (Intel Xeon)."]}